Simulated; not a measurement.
{"formula": "ReBe2", "space_group": "P6_3/mmc", "property": "optical response and colour of a metal", "method": {"name": "r²SCAN", "program": "dft", "known_error": "In our tests on 21 metals, its reflectance near 633 nm missed the measured one by 4 percentage points in the median, but by 19 to 28 in copper, TiN and AuAl₂, and in an earlier test by 38 in VN."}, "notes": ["The spectrum is that of independent particles, without local fields or spin–orbit coupling. The free electrons' damping isn't calculated, but taken as 0.1 eV. The transitions between bands are smeared by 0.1 eV, and their lifetimes, which would smooth peaks and dips, are left out.", "A reflectance is a flat surface's at normal incidence, and the colour is that of its mirror reflection in daylight. They and ε are means over polarisations. The film is free-standing and has that mean ε, and the sunlight is AM1.5G. The sphere is far smaller than the wavelength, and a value for a range is a mean over photon energy. The dip is the lowest clear local minimum from 390 to 750 nm, and its place is only rough.", "The lowest plasmon is taken as the first energy at which ε₁ rises through zero with an ε₂ under 2, or under 5 if that zero is sharp. The strongest peak of energy loss can lie far higher. Over 8 eV ε₁ often grazes zero, so the plasmon can be many eV wide, and another zero could have counted. Its energy hasn't been tested against measurement."], "structure": {"cell": {"a": 4.355, "c": 7.112}, "sites": [["Re", "4f", "1/3", "2/3", 0.0621], ["Be", "2a", 0, 0, 0], ["Be", "6h", 0.831, 0.662, 0.25]], "relaxed_in": "r²SCAN", "starting_structure": "a calculated one from the Materials Project"}, "values": {"unscreened_plasma_energy_of_free_electrons_eV": 5.76, "least_unscreened_plasma_energy_over_polarisations_eV": 5.32, "polarisation_of_plasmon_and_onset": "along c", "lowest_plasmon_eV": 9.05, "interband_onset_eV": null, "reflectance_percent": {"450 nm": 51, "550 nm": 62, "633 nm": 60, "650 nm": 60}, "permittivity_at_633_nm": {"ε1": -4.4, "ε2": 26}, "dip_in_reflectance": {"wavelength_nm": 440, "reflectance_percent": 50}, "interband_ε2": {"0.5 eV": 63, "0.75 eV": 41, "1 eV": 37, "1.25 eV": 31, "1.5 eV": 32, "2 eV": 25, "3 eV": 20, "5 eV": 13}, "plasmonic_quality_−ε1/ε2_at_633_nm": 0.17, "colour_CIELAB": {"L*": 82, "a*": -2, "b*": 7, "C*": 7}, "sunlight_absorbed_by_an_opaque_piece_percent": 37, "daylight_through_a_10_nm_film_percent": 19, "width_of_hyperbolic_range_eV": 0.0, "absorption_of_a_small_sphere_in_water_um2_per_um3": {"400 to 700 nm": 13, "700 to 1350 nm": 4.3}, "mean_interband_ε2_from_800_to_2500_nm": 38}, "ground_state": {"method": "r²SCAN", "program": "dft", "energy_above_hull_meV_per_atom": 0, "magnetic_order": "none"}, "notes_on_the_results": {"notes": ["The free electrons' plasma energy is 5.76 eV (5.3 across c and 6.6 along c). The plasmon is given for light polarised along c, where the crystal conducts best. That polarisation's ε₁ first rises through zero at 1.22 eV, but with an ε₂ of 24 that is too damped to count as a plasmon. The lowest zero that is sharp, or has little loss, is the plasmon at 9.05 eV.", "Up to 8 eV, the mean ε₂ of the transitions between bands has a local peak of 14 at 4.6 eV. For light polarised along c, the ε₂ of the transitions between bands is already over 1 at 0.3 eV, the lowest energy that is looked at, so no onset is given. A clear window, in which it stays under 1 just above the plasmon, is looked for only where the plasmon lies under 5 eV.", "At 633 nm, by axis, ε is 1.4 + 23i across c and −16 + 31i along c. Depending on the polarisation, it reflects 55% across c and 71% along c, a contrast of 16 points.", "The absorption of a small sphere of it in water has no strong, clear peak between 0.5 and 5 eV, but rises to 41 μm² per μm³ by 5 eV. The sphere's plasmon needs ε₁ near −3.5 and a small ε₂.", "From 6.69 eV to 7.51 eV, ε₁ is negative for one polarisation and positive for another, and that is the widest of several such stretches. But to count as hyperbolic it has to be larger in size than ε₂ in both, and no such range is 0.05 eV wide. Within that stretch it comes nearest at 7.28 eV, where ε is −1.5 + 5.2i across c and 1.1 + 6.2i along c."]}, "run_times": {"this_property": ["r²SCAN single point with independent-particle optics (12 atoms, 600 k-points, 61 empty bands): 6.5 min on 4 vCPUs (AMD EPYC)."]}}